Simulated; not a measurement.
{"material": "amorphous Ta₀.₉Sm₀.₁O₂.₄ on GaN", "family": "amorphous insulators on GaN and silicon carbide", "design": {"channel": "GaN", "host": "Ta", "guest": "Sm", "share": 0.1, "nitrogen": 0}, "what": "one periodic stack of amorphous Ta₀.₉Sm₀.₁O₂.₄ and GaN(0001), with two interfaces", "formula": "Ga120Sm3Ta27H18N120O81", "method": "Quenched from the melt with the learned potential PET-MAD, and partly relaxed in r²SCAN (our DFT code) with the channel's inner planes held. The barriers use this stack's line-up, HSE06 edges for the channel, and dielectric-dependent PBE0 edges for the vibrating glass. The channel is two mirrored halves, whose backs are capped with hydrogen and face each other across a gap.", "check_against_measurements": {"summary": "Barriers for holes were compared with 18 photoemission values from three groups, mostly of simple oxides on GaN. A change of insulator within one group's values was 0.63 eV off, against 1.03 eV for predicting no change, but among the metal oxides alone it was hardly better than predicting no change. Barriers for electrons failed the same check (1.6 eV off, no better than no change), and oxynitrides, the interface's own dipole and the other properties are unchecked.", "properties": {"barrier for holes": {"bar": "missed, with an error in a change of 0.63 eV, where 0.5 was allowed and predicting no change gives 1.03", "least_change_taken_as_resolved": "0.65 eV"}}, "failed": {"barrier for electrons": "an error in a change of 1.63 eV, against a bar of 0.50 and 1.60 for predicting no change"}}, "known_limit": "Against 12 measured cases on GaN and SiC, ten of this method's conduction edges were within about 0.8 eV, as often high as low. MgO's was about 3 eV too low, and that of an oxide of Al and Ti 1.5 eV too high. So a change in the barrier for electrons between insulators was no better than predicting none. Where our DFT code holds a lanthanide's 4f shell in the core, it uses pslibrary's PAW files with an added f projector. That projector was set by agreement with VASP, so a repeat in VASP isn't wholly independent.", "caveats": ["The learned potential treated Sm as Y. DFT has Sm with its 4f shell in the core, so the edges leave out any 4f levels.", "By our own rule, a cell is partly crystallised if its cations' strongest Bragg peak is over half a perfect crystal's. Glassy ones have 0.15 to 0.4 of it, and some lie between.", "The hybrid's gaps of these glasses can miss those of real films by about 2 eV either way. Silica's is 9.9 eV against a measured 8.9 (Afanas'ev and Stesmans, 2000), and MgO's barriers on GaN are 2.3 eV for holes and 0.1 for electrons, against a measured 1.2 and 2.8 (Supardan and colleagues, 2019)."], "against_photoemission": "This very pair wasn't compared. In the check's Ta₂O₅ on GaN, the insulator's conduction edge over the channel's valence edge is 0.78 eV above one group's measured value, and the barrier for holes is 0.44 eV above one group's measured value. This design may miss by another amount.", "quench_ps": 13.8, "partly_crystallised": false, "strongest_bragg_peak_of_the_cations": 0.236, "barriers_ev": {"electrons": 1.073, "holes": 1.445}, "r2scan_gap_at_one_k_point_ev": 2.343, "largest_force_left_ev_angstrom": 0.267, "structure_from_learned_potential": {"lattice_angstrom": [[9.567, 5.524, 0.0], [-9.567, 5.524, 0.0], [0.0, 0.0, 46.577]], "sites_fractional": [["Ga", 0.0068, 0.5057, 0.6021], ["Ga", 0.1742, 0.8371, 0.6015], ["Ga", 0.0083, 0.004, 0.6024], ["Ga", 0.1732, 0.338, 0.6023], ["Ga", 0.3423, 0.6693, 0.603], ["Ga", 0.3412, 0.1681, 0.6033], ["Ga", 0.5042, 0.4968, 0.6024], ["Ga", 0.6744, 0.8368, 0.6015], ["Ga", 0.5074, 0.0007, 0.6016], ["Ga", 0.6734, 0.3359, 0.6009], ["Ga", 0.8413, 0.6717, 0.601], ["Ga", 0.8405, 0.168, 0.6043], ["N", 0.1783, 0.6729, 0.5888], ["N", 0.341, 0.0031, 0.5885], ["N", 0.1762, 0.1725, 0.5894], ["N", 0.3406, 0.5032, 0.5887], ["N", 0.5057, 0.8342, 0.5881], ["N", 0.5043, 0.3333, 0.5879], ["N", 0.6691, 0.6659, 0.5893], ["N", 0.8411, 0.0022, 0.5886], ["N", 0.6729, 0.1678, 0.589], ["N", 0.8382, 0.5037, 0.588], ["N", 0.009, 0.8375, 0.5873], ["N", 0.0064, 0.336, 0.5885], ["Ga", 0.1684, 0.6676, 0.5469], ["Ga", 0.3342, 0.0006, 0.5468], ["Ga", 0.1682, 0.1677, 0.5472], ["Ga", 0.3341, 0.5005, 0.5469], ["Ga", 0.5001, 0.833, 0.5466], ["Ga", 0.5, 0.333, 0.5465], ["Ga", 0.6666, 0.6663, 0.5469], ["Ga", 0.8347, 0.0009, 0.547], ["Ga", 0.6679, 0.1666, 0.547], ["Ga", 0.8342, 0.5006, 0.5465], ["Ga", 0.0014, 0.8343, 0.5463], ["Ga", 0.0006, 0.3333, 0.5471], ["N", 0.0, 0.5, 0.5329], ["N", 0.1667, 0.8333, 0.5329], ["N", 0.0, 0.0, 0.5329], ["N", 0.1667, 0.3333, 0.5329], ["N", 0.3333, 0.6667, 0.5329], ["N", 0.3333, 0.1667, 0.5329], ["N", 0.5, 0.5, 0.5329], ["N", 0.6667, 0.8333, 0.5329], ["N", 0.5, 0.0, 0.5329], ["N", 0.6667, 0.3333, 0.5329], ["N", 0.8333, 0.6667, 0.5329], ["N", 0.8333, 0.1667, 0.5329], ["Ga", 0.0, 0.5, 0.4909], ["Ga", 0.1667, 0.8333, 0.4909], ["Ga", 0.0, 0.0, 0.4909], ["Ga", 0.1667, 0.3333, 0.4909], ["Ga", 0.3333, 0.6667, 0.4909], ["Ga", 0.3333, 0.1667, 0.4909], ["Ga", 0.5, 0.5, 0.4909], ["Ga", 0.6667, 0.8333, 0.4909], ["Ga", 0.5, 0.0, 0.4909], ["Ga", 0.6667, 0.3333, 0.4909], ["Ga", 0.8333, 0.6667, 0.4909], ["Ga", 0.8333, 0.1667, 0.4909], ["N", 0.1667, 0.6667, 0.4771], ["N", 0.3333, 1.0, 0.4771], ["N", 0.1667, 0.1667, 0.4771], ["N", 0.3333, 0.5, 0.4771], ["N", 0.5, 0.8333, 0.4771], ["N", 0.5, 0.3333, 0.4771], ["N", 0.6667, 0.6667, 0.4771], ["N", 0.8333, 1.0, 0.4771], ["N", 0.6667, 0.1667, 0.4771], ["N", 0.8333, 0.5, 0.4771], ["N", 0.0, 0.8333, 0.4771], ["N", 1.0, 0.3333, 0.4771], ["Ga", 0.1667, 0.6667, 0.4351], ["Ga", 0.3333, 1.0, 0.4351], ["Ga", 0.1667, 0.1667, 0.4351], ["Ga", 0.3333, 0.5, 0.4351], ["Ga", 0.5, 0.8333, 0.4351], ["Ga", 0.5, 0.3333, 0.4351], ["Ga", 0.6667, 0.6667, 0.4351], ["Ga", 0.8333, 1.0, 0.4351], ["Ga", 0.6667, 0.1667, 0.4351], ["Ga", 0.8333, 0.5, 0.4351], ["Ga", 0.0, 0.8333, 0.4351], ["Ga", 1.0, 0.3333, 0.4351], ["N", 0.0, 0.5, 0.4214], ["N", 0.1667, 0.8333, 0.4214], ["N", 0.0, 0.0, 0.4214], ["N", 0.1667, 0.3333, 0.4214], ["N", 0.3333, 0.6667, 0.4214], ["N", 0.3333, 0.1667, 0.4214], ["N", 0.5, 0.5, 0.4214], ["N", 0.6667, 0.8333, 0.4214], ["N", 0.5, 0.0, 0.4214], ["N", 0.6667, 0.3333, 0.4214], ["N", 0.8333, 0.6667, 0.4214], ["N", 0.8333, 0.1667, 0.4214], ["Ga", 0.0, 0.5, 0.3794], ["Ga", 0.1667, 0.8333, 0.3794], ["Ga", 0.0, 0.0, 0.3794], ["Ga", 0.1667, 0.3333, 0.3794], ["Ga", 0.3333, 0.6667, 0.3794], ["Ga", 0.3333, 0.1667, 0.3794], ["Ga", 0.5, 0.5, 0.3794], ["Ga", 0.6667, 0.8333, 0.3794], ["Ga", 0.5, 0.0, 0.3794], ["Ga", 0.6667, 0.3333, 0.3794], ["Ga", 0.8333, 0.6667, 0.3794], ["Ga", 0.8333, 0.1667, 0.3794], ["N", 0.1667, 0.6667, 0.3656], ["N", 0.3333, 1.0, 0.3656], ["N", 0.1667, 0.1667, 0.3656], ["N", 0.3333, 0.5, 0.3656], ["N", 0.5, 0.8333, 0.3656], ["N", 0.5, 0.3333, 0.3656], ["N", 0.6667, 0.6667, 0.3656], ["N", 0.8333, 1.0, 0.3656], ["N", 0.6667, 0.1667, 0.3656], ["N", 0.8333, 0.5, 0.3656], ["N", 0.0, 0.8333, 0.3656], ["N", 1.0, 0.3333, 0.3656], ["H", 0.3333, 1.0, 0.3437], ["H", 0.1667, 0.1667, 0.3437], ["H", 0.3333, 0.5, 0.3437], ["H", 0.5, 0.8333, 0.3437], ["H", 0.6667, 0.6667, 0.3437], ["H", 0.6667, 0.1667, 0.3437], ["H", 0.8333, 0.5, 0.3437], ["H", 0.0, 0.8333, 0.3437], ["H", 1.0, 0.3333, 0.3437], ["Ga", 0.9941, 0.4986, 0.0016], ["Ga", 0.1559, 0.8317, 0.0038], ["Ga", 0.9925, 0.9978, 0.9994], ["Ga", 0.1607, 0.3331, 0.9986], ["Ga", 0.3272, 0.6652, 0.0015], ["Ga", 0.3277, 0.1635, 0.9991], ["Ga", 0.4925, 0.4988, 0.0025], ["Ga", 0.659, 0.831, 0.0006], ["Ga", 0.4876, 0.9963, 0.9978], ["Ga", 0.6589, 0.3304, 0.9991], ["Ga", 0.825, 0.666, 0.9988], ["Ga", 0.8277, 0.1648, 0.0002], ["N", 0.161, 0.6664, 0.0144], ["N", 0.3265, 0.9995, 0.0144], ["N", 0.1616, 0.1654, 0.0119], ["N", 0.3249, 0.4975, 0.0143], ["N", 0.4939, 0.8345, 0.0132], ["N", 0.4923, 0.3296, 0.0141], ["N", 0.6591, 0.6645, 0.0143], ["N", 0.827, 0.9988, 0.0138], ["N", 0.6575, 0.1622, 0.0122], ["N", 0.8252, 0.4987, 0.0128], ["N", 0.9885, 0.8312, 0.0149], ["N", 0.9951, 0.3312, 0.0146], ["Ga", 0.1661, 0.6664, 0.0563], ["Ga", 0.3337, 0.001, 0.0559], ["Ga", 0.1662, 0.1666, 0.0548], ["Ga", 0.3317, 0.4991, 0.056], ["Ga", 0.4998, 0.8343, 0.0554], ["Ga", 0.499, 0.3322, 0.0557], ["Ga", 0.6664, 0.6667, 0.0559], ["Ga", 0.8329, 0.0001, 0.0555], ["Ga", 0.6653, 0.1658, 0.0549], ["Ga", 0.8319, 0.5001, 0.0552], ["Ga", 0.9976, 0.8331, 0.0561], ["Ga", 0.9998, 0.3327, 0.0558], ["N", 0.0, 0.5, 0.0695], ["N", 0.1667, 0.8333, 0.0695], ["N", 0.0, 0.0, 0.0695], ["N", 0.1667, 0.3333, 0.0695], ["N", 0.3333, 0.6667, 0.0695], ["N", 0.3333, 0.1667, 0.0695], ["N", 0.5, 0.5, 0.0695], ["N", 0.6667, 0.8333, 0.0695], ["N", 0.5, 0.0, 0.0695], ["N", 0.6667, 0.3333, 0.0695], ["N", 0.8333, 0.6667, 0.0695], ["N", 0.8333, 0.1667, 0.0695], ["Ga", 0.0, 0.5, 0.1115], ["Ga", 0.1667, 0.8333, 0.1115], ["Ga", 0.0, 0.0, 0.1115], ["Ga", 0.1667, 0.3333, 0.1115], ["Ga", 0.3333, 0.6667, 0.1115], ["Ga", 0.3333, 0.1667, 0.1115], ["Ga", 0.5, 0.5, 0.1115], ["Ga", 0.6667, 0.8333, 0.1115], ["Ga", 0.5, 0.0, 0.1115], ["Ga", 0.6667, 0.3333, 0.1115], ["Ga", 0.8333, 0.6667, 0.1115], ["Ga", 0.8333, 0.1667, 0.1115], ["N", 0.1667, 0.6667, 0.1253], ["N", 0.3333, 1.0, 0.1253], ["N", 0.1667, 0.1667, 0.1253], ["N", 0.3333, 0.5, 0.1253], ["N", 0.5, 0.8333, 0.1253], ["N", 0.5, 0.3333, 0.1253], ["N", 0.6667, 0.6667, 0.1253], ["N", 0.8333, 1.0, 0.1253], ["N", 0.6667, 0.1667, 0.1253], ["N", 0.8333, 0.5, 0.1253], ["N", 0.0, 0.8333, 0.1253], ["N", 1.0, 0.3333, 0.1253], ["Ga", 0.1667, 0.6667, 0.1673], ["Ga", 0.3333, 1.0, 0.1673], ["Ga", 0.1667, 0.1667, 0.1673], ["Ga", 0.3333, 0.5, 0.1673], ["Ga", 0.5, 0.8333, 0.1673], ["Ga", 0.5, 0.3333, 0.1673], ["Ga", 0.6667, 0.6667, 0.1673], ["Ga", 0.8333, 1.0, 0.1673], ["Ga", 0.6667, 0.1667, 0.1673], ["Ga", 0.8333, 0.5, 0.1673], ["Ga", 0.0, 0.8333, 0.1673], ["Ga", 1.0, 0.3333, 0.1673], ["N", 0.0, 0.5, 0.181], ["N", 0.1667, 0.8333, 0.181], ["N", 0.0, 0.0, 0.181], ["N", 0.1667, 0.3333, 0.181], ["N", 0.3333, 0.6667, 0.181], ["N", 0.3333, 0.1667, 0.181], ["N", 0.5, 0.5, 0.181], ["N", 0.6667, 0.8333, 0.181], ["N", 0.5, 0.0, 0.181], ["N", 0.6667, 0.3333, 0.181], ["N", 0.8333, 0.6667, 0.181], ["N", 0.8333, 0.1667, 0.181], ["Ga", 0.0, 0.5, 0.223], ["Ga", 0.1667, 0.8333, 0.223], ["Ga", 0.0, 0.0, 0.223], ["Ga", 0.1667, 0.3333, 0.223], ["Ga", 0.3333, 0.6667, 0.223], ["Ga", 0.3333, 0.1667, 0.223], ["Ga", 0.5, 0.5, 0.223], ["Ga", 0.6667, 0.8333, 0.223], ["Ga", 0.5, 0.0, 0.223], ["Ga", 0.6667, 0.3333, 0.223], ["Ga", 0.8333, 0.6667, 0.223], ["Ga", 0.8333, 0.1667, 0.223], ["N", 0.1667, 0.6667, 0.2368], ["N", 0.3333, 1.0, 0.2368], ["N", 0.1667, 0.1667, 0.2368], ["N", 0.3333, 0.5, 0.2368], ["N", 0.5, 0.8333, 0.2368], ["N", 0.5, 0.3333, 0.2368], ["N", 0.6667, 0.6667, 0.2368], ["N", 0.8333, 1.0, 0.2368], ["N", 0.6667, 0.1667, 0.2368], ["N", 0.8333, 0.5, 0.2368], ["N", 0.0, 0.8333, 0.2368], ["N", 1.0, 0.3333, 0.2368], ["H", 0.3333, 1.0, 0.2587], ["H", 0.1667, 0.1667, 0.2587], ["H", 0.3333, 0.5, 0.2587], ["H", 0.5, 0.8333, 0.2587], ["H", 0.6667, 0.6667, 0.2587], ["H", 0.6667, 0.1667, 0.2587], ["H", 0.8333, 0.5, 0.2587], ["H", 0.0, 0.8333, 0.2587], ["H", 1.0, 0.3333, 0.2587], ["O", 0.4692, 0.4736, 0.9629], ["O", 0.1936, 0.336, 0.8609], ["O", 0.3412, 0.4803, 0.8062], ["Sm", 0.1796, 0.0282, 0.7976], ["Ta", 0.5491, 0.5825, 0.7257], ["Ta", 0.0121, 0.8463, 0.6622], ["O", 0.4002, 0.8721, 0.6886], ["O", 0.1607, 0.9733, 0.9053], ["Ta", 0.7154, 0.5878, 0.8803], ["Ta", 0.0184, 0.6354, 0.7738], ["Ta", 0.2293, 0.8997, 0.7369], ["O", 0.7323, 0.6398, 0.7225], ["O", 0.1354, 0.8565, 0.965], ["O", 0.1724, 0.8321, 0.7786], ["O", 0.8682, 0.7253, 0.6387], ["O", 0.8495, 0.7388, 0.8492], ["O", 0.1477, 0.5019, 0.9139], ["O", 0.3827, 0.6659, 0.6437], ["O", 0.1241, 0.194, 0.7828], ["Ta", 0.8785, 0.0293, 0.7082], ["Ta", 0.8155, 0.7745, 0.8114], ["O", 0.6169, 0.4664, 0.9112], ["O", 0.506, 0.6774, 0.6896], ["Ta", 0.325, 0.3539, 0.7801], ["Ta", 0.9919, 0.196, 0.8613], ["Ta", 0.0931, 0.4084, 0.7321], ["O", 0.9377, 0.9164, 0.6922], ["O", 0.8152, 0.6927, 0.9602], ["O", 0.5404, 0.7339, 0.7454], ["O", 0.847, 0.1905, 0.961], ["O", 0.9558, 0.2758, 0.7589], ["O", 0.4958, 0.4593, 0.7563], ["Ta", 0.6378, 0.9671, 0.8909], ["Ta", 0.8172, 0.8441, 0.9407], ["Ta", 0.2699, 0.9578, 0.9396], ["O", 0.0217, 0.5261, 0.6397], ["O", 0.4763, 0.1617, 0.6888], ["O", 0.6592, 0.3467, 0.64], ["Ta", 0.8635, 0.5504, 0.7133], ["O", 0.1442, 0.3374, 0.9588], ["Sm", 0.4536, 0.6652, 0.8352], ["O", 0.3294, 0.6599, 0.9622], ["O", 0.5966, 0.1316, 0.8921], ["O", 0.3661, 0.2291, 0.7979], ["O", 0.1444, 0.9362, 0.842], ["O", 0.4884, 0.9681, 0.6416], ["O", 0.0324, 0.6971, 0.8749], ["O", 0.4948, 0.8399, 0.9142], ["O", 0.3767, 0.1619, 0.6427], ["O", 0.6938, 0.4228, 0.6939], ["O", 0.8468, 0.359, 0.9155], ["Ta", 0.5387, 0.3351, 0.6682], ["O", 0.8795, 0.6858, 0.7882], ["O", 0.8433, 0.7572, 0.9025], ["O", 0.6911, 0.9648, 0.6961], ["O", 0.9592, 0.6763, 0.6845], ["O", 0.0435, 0.731, 0.7348], ["O", 0.5755, 0.5848, 0.8607], ["O", 0.4275, 0.977, 0.9593], ["Ta", 0.487, 0.3495, 0.9407], ["O", 0.8896, 0.0052, 0.7464], ["O", 0.3341, 0.1581, 0.9568], ["O", 0.6371, 0.7262, 0.8041], ["O", 0.9571, 0.4437, 0.707], ["O", 0.3882, 0.5713, 0.9017], ["Ta", 0.9222, 0.1253, 0.7829], ["O", 0.7452, 0.4421, 0.8639], ["O", 0.4808, 0.4584, 0.6428], ["O", 0.6628, 0.853, 0.6405], ["Ta", 0.545, 0.8475, 0.6691], ["O", 0.855, 0.1797, 0.6423], ["O", 0.9365, 0.9595, 0.801], ["O", 0.2008, 0.9339, 0.695], ["O", 0.9965, 0.2202, 0.7041], ["O", 0.9438, 0.194, 0.8214], ["Ta", 0.2366, 0.3853, 0.8997], ["O", 0.4116, 0.9218, 0.7472], ["O", 0.7991, 0.1433, 0.8697], ["O", 0.2113, 0.4796, 0.6941], ["O", 0.9674, 0.9861, 0.9596], ["O", 0.7761, 0.9512, 0.9101], ["O", 0.0361, 0.5863, 0.8134], ["O", 0.1871, 0.8679, 0.6422], ["O", 0.4294, 0.7941, 0.7994], ["Ta", 0.7642, 0.2958, 0.8817], ["O", 0.2451, 0.7985, 0.9177], ["O", 0.2548, 0.6393, 0.8551], ["O", 0.7079, 0.0196, 0.7796], ["O", 0.0407, 0.0052, 0.6407], ["Ta", 0.3499, 0.5037, 0.6669], ["O", 0.0302, 0.2471, 0.9043], ["O", 0.6186, 0.322, 0.9602], ["Ta", 0.989, 0.3421, 0.9417], ["Ta", 0.3201, 0.6804, 0.9241], ["O", 0.9628, 0.3888, 0.8616], ["O", 0.3318, 0.2968, 0.9119], ["Ta", 0.5297, 0.8714, 0.768], ["O", 0.001, 0.49, 0.9626], ["O", 0.2263, 0.0504, 0.7487], ["O", 0.4469, 0.4312, 0.695], ["O", 0.5923, 0.8674, 0.8581], ["O", 0.8583, 0.499, 0.7537], ["O", 0.1306, 0.5614, 0.7559], ["O", 0.9846, 0.027, 0.8652], ["Sm", 0.9959, 0.3608, 0.6644], ["Ta", 0.3561, 0.9956, 0.6678], ["O", 0.1995, 0.3747, 0.6426], ["Ta", 0.0399, 0.882, 0.8746], ["Ta", 0.0718, 0.5813, 0.8524], ["O", 0.6659, 0.8276, 0.9612], ["O", 0.2403, 0.3884, 0.7444]]}, "structure_after_r2scan": {"lattice_angstrom": [[9.567, 5.524, 0.0], [-9.567, 5.524, 0.0], [0.0, 0.0, 46.577]], "sites_fractional": [["Ga", 0.0008, 0.5039, 0.6025], ["Ga", 0.1676, 0.8344, 0.6018], ["Ga", 0.0022, 0.0013, 0.602], ["Ga", 0.1683, 0.336, 0.6019], ["Ga", 0.336, 0.6671, 0.6031], ["Ga", 0.3366, 0.1671, 0.6024], ["Ga", 0.4996, 0.496, 0.6019], ["Ga", 0.669, 0.835, 0.6026], ["Ga", 0.4997, 0.9972, 0.6029], ["Ga", 0.6688, 0.3345, 0.6004], ["Ga", 0.8372, 0.6691, 0.6021], ["Ga", 0.8323, 0.1642, 0.6037], ["N", 0.1726, 0.6703, 0.589], ["N", 0.3359, 0.0007, 0.5887], ["N", 0.1707, 0.1699, 0.5893], ["N", 0.3359, 0.5023, 0.5887], ["N", 0.5011, 0.8329, 0.5889], ["N", 0.4999, 0.3325, 0.5876], ["N", 0.6662, 0.6659, 0.5898], ["N", 0.8345, 0.9987, 0.5887], ["N", 0.6646, 0.164, 0.5891], ["N", 0.8338, 0.5024, 0.5879], ["N", 0.0033, 0.8353, 0.5875], ["N", 0.0008, 0.3336, 0.5888], ["Ga", 0.1677, 0.6672, 0.547], ["Ga", 0.3339, 0.0001, 0.5468], ["Ga", 0.1674, 0.1673, 0.547], ["Ga", 0.3336, 0.5005, 0.5467], ["Ga", 0.4999, 0.8333, 0.5469], ["Ga", 0.4997, 0.3331, 0.5463], ["Ga", 0.6668, 0.6667, 0.5472], ["Ga", 0.8336, 0.0001, 0.547], ["Ga", 0.6664, 0.1658, 0.547], ["Ga", 0.8338, 0.5008, 0.5465], ["Ga", 0.0005, 0.8336, 0.5464], ["Ga", 0.9998, 0.3332, 0.5472], ["N", 0.0, 0.5, 0.5329], ["N", 0.1667, 0.8333, 0.5329], ["N", 0.0, 0.0, 0.5329], ["N", 0.1667, 0.3333, 0.5329], ["N", 0.3333, 0.6667, 0.5329], ["N", 0.3333, 0.1667, 0.5329], ["N", 0.5, 0.5, 0.5329], ["N", 0.6667, 0.8333, 0.5329], ["N", 0.5, 0.0, 0.5329], ["N", 0.6667, 0.3333, 0.5329], ["N", 0.8333, 0.6667, 0.5329], ["N", 0.8333, 0.1667, 0.5329], ["Ga", 0.0, 0.5, 0.4909], ["Ga", 0.1667, 0.8333, 0.4909], ["Ga", 0.0, 0.0, 0.4909], ["Ga", 0.1667, 0.3333, 0.4909], ["Ga", 0.3333, 0.6667, 0.4909], ["Ga", 0.3333, 0.1667, 0.4909], ["Ga", 0.5, 0.5, 0.4909], ["Ga", 0.6667, 0.8333, 0.4909], ["Ga", 0.5, 0.0, 0.4909], ["Ga", 0.6667, 0.3333, 0.4909], ["Ga", 0.8333, 0.6667, 0.4909], ["Ga", 0.8333, 0.1667, 0.4909], ["N", 0.1667, 0.6667, 0.4771], ["N", 0.3333, 1.0, 0.4771], ["N", 0.1667, 0.1667, 0.4771], ["N", 0.3333, 0.5, 0.4771], ["N", 0.5, 0.8333, 0.4771], ["N", 0.5, 0.3333, 0.4771], ["N", 0.6667, 0.6667, 0.4771], ["N", 0.8333, 1.0, 0.4771], ["N", 0.6667, 0.1667, 0.4771], ["N", 0.8333, 0.5, 0.4771], ["N", 0.0, 0.8333, 0.4771], ["N", 1.0, 0.3333, 0.4771], ["Ga", 0.1667, 0.6667, 0.4351], ["Ga", 0.3333, 1.0, 0.4351], ["Ga", 0.1667, 0.1667, 0.4351], ["Ga", 0.3333, 0.5, 0.4351], ["Ga", 0.5, 0.8333, 0.4351], ["Ga", 0.5, 0.3333, 0.4351], ["Ga", 0.6667, 0.6667, 0.4351], ["Ga", 0.8333, 1.0, 0.4351], ["Ga", 0.6667, 0.1667, 0.4351], ["Ga", 0.8333, 0.5, 0.4351], ["Ga", 0.0, 0.8333, 0.4351], ["Ga", 1.0, 0.3333, 0.4351], ["N", 0.0, 0.5, 0.4214], ["N", 0.1667, 0.8333, 0.4214], ["N", 0.0, 0.0, 0.4214], ["N", 0.1667, 0.3333, 0.4214], ["N", 0.3333, 0.6667, 0.4214], ["N", 0.3333, 0.1667, 0.4214], ["N", 0.5, 0.5, 0.4214], ["N", 0.6667, 0.8333, 0.4214], ["N", 0.5, 0.0, 0.4214], ["N", 0.6667, 0.3333, 0.4214], ["N", 0.8333, 0.6667, 0.4214], ["N", 0.8333, 0.1667, 0.4214], ["Ga", 0.0, 0.5, 0.3794], ["Ga", 0.1667, 0.8333, 0.3794], ["Ga", 0.0, 0.0, 0.3794], ["Ga", 0.1667, 0.3333, 0.3794], ["Ga", 0.3333, 0.6667, 0.3794], ["Ga", 0.3333, 0.1667, 0.3794], ["Ga", 0.5, 0.5, 0.3794], ["Ga", 0.6667, 0.8333, 0.3794], ["Ga", 0.5, 0.0, 0.3794], ["Ga", 0.6667, 0.3333, 0.3794], ["Ga", 0.8333, 0.6667, 0.3794], ["Ga", 0.8333, 0.1667, 0.3794], ["N", 0.1667, 0.6667, 0.3656], ["N", 0.3333, 1.0, 0.3656], ["N", 0.1667, 0.1667, 0.3656], ["N", 0.3333, 0.5, 0.3656], ["N", 0.5, 0.8333, 0.3656], ["N", 0.5, 0.3333, 0.3656], ["N", 0.6667, 0.6667, 0.3656], ["N", 0.8333, 1.0, 0.3656], ["N", 0.6667, 0.1667, 0.3656], ["N", 0.8333, 0.5, 0.3656], ["N", 0.0, 0.8333, 0.3656], ["N", 1.0, 0.3333, 0.3656], ["H", 0.3333, 1.0, 0.3437], ["H", 0.1667, 0.1667, 0.3437], ["H", 0.3333, 0.5, 0.3437], ["H", 0.5, 0.8333, 0.3437], ["H", 0.6667, 0.6667, 0.3437], ["H", 0.6667, 0.1667, 0.3437], ["H", 0.8333, 0.5, 0.3437], ["H", 0.0, 0.8333, 0.3437], ["H", 1.0, 0.3333, 0.3437], ["Ga", 0.9996, 0.4993, 0.0011], ["Ga", 0.1621, 0.8343, 0.0037], ["Ga", 0.9981, 0.9986, 0.9995], ["Ga", 0.1662, 0.3331, 0.9988], ["Ga", 0.3343, 0.667, 0.0009], ["Ga", 0.3348, 0.1657, 0.9987], ["Ga", 0.4989, 0.5002, 0.0022], ["Ga", 0.6654, 0.8323, 1.0], ["Ga", 0.4943, 0.9975, 0.9983], ["Ga", 0.6656, 0.3314, 0.0], ["Ga", 0.8307, 0.6673, 0.9989], ["Ga", 0.8339, 0.1662, 0.0002], ["N", 0.1672, 0.6679, 0.0138], ["N", 0.3328, 0.0015, 0.0145], ["N", 0.1674, 0.1658, 0.012], ["N", 0.331, 0.4987, 0.0139], ["N", 0.5004, 0.8355, 0.0133], ["N", 0.4981, 0.3313, 0.0141], ["N", 0.6648, 0.666, 0.0142], ["N", 0.8326, 0.9997, 0.0137], ["N", 0.6638, 0.163, 0.0125], ["N", 0.8318, 0.5005, 0.0129], ["N", 0.9942, 0.8323, 0.0149], ["N", 0.0009, 0.3328, 0.0146], ["Ga", 0.1669, 0.6665, 0.056], ["Ga", 0.3344, 0.0014, 0.056], ["Ga", 0.167, 0.1666, 0.0549], ["Ga", 0.3324, 0.4993, 0.0558], ["Ga", 0.5007, 0.8345, 0.0554], ["Ga", 0.4994, 0.3324, 0.0558], ["Ga", 0.667, 0.667, 0.0558], ["Ga", 0.8334, 0.0001, 0.0555], ["Ga", 0.6661, 0.1657, 0.0551], ["Ga", 0.8329, 0.5005, 0.0553], ["Ga", 0.9982, 0.8332, 0.0562], ["Ga", 0.0004, 0.3329, 0.0559], ["N", 0.0, 0.5, 0.0695], ["N", 0.1667, 0.8333, 0.0695], ["N", 0.0, 0.0, 0.0695], ["N", 0.1667, 0.3333, 0.0695], ["N", 0.3333, 0.6667, 0.0695], ["N", 0.3333, 0.1667, 0.0695], ["N", 0.5, 0.5, 0.0695], ["N", 0.6667, 0.8333, 0.0695], ["N", 0.5, 0.0, 0.0695], ["N", 0.6667, 0.3333, 0.0695], ["N", 0.8333, 0.6667, 0.0695], ["N", 0.8333, 0.1667, 0.0695], ["Ga", 0.0, 0.5, 0.1115], ["Ga", 0.1667, 0.8333, 0.1115], ["Ga", 0.0, 0.0, 0.1115], ["Ga", 0.1667, 0.3333, 0.1115], ["Ga", 0.3333, 0.6667, 0.1115], ["Ga", 0.3333, 0.1667, 0.1115], ["Ga", 0.5, 0.5, 0.1115], ["Ga", 0.6667, 0.8333, 0.1115], ["Ga", 0.5, 0.0, 0.1115], ["Ga", 0.6667, 0.3333, 0.1115], ["Ga", 0.8333, 0.6667, 0.1115], ["Ga", 0.8333, 0.1667, 0.1115], ["N", 0.1667, 0.6667, 0.1253], ["N", 0.3333, 1.0, 0.1253], ["N", 0.1667, 0.1667, 0.1253], ["N", 0.3333, 0.5, 0.1253], ["N", 0.5, 0.8333, 0.1253], ["N", 0.5, 0.3333, 0.1253], ["N", 0.6667, 0.6667, 0.1253], ["N", 0.8333, 1.0, 0.1253], ["N", 0.6667, 0.1667, 0.1253], ["N", 0.8333, 0.5, 0.1253], ["N", 0.0, 0.8333, 0.1253], ["N", 1.0, 0.3333, 0.1253], ["Ga", 0.1667, 0.6667, 0.1673], ["Ga", 0.3333, 1.0, 0.1673], ["Ga", 0.1667, 0.1667, 0.1673], ["Ga", 0.3333, 0.5, 0.1673], ["Ga", 0.5, 0.8333, 0.1673], ["Ga", 0.5, 0.3333, 0.1673], ["Ga", 0.6667, 0.6667, 0.1673], ["Ga", 0.8333, 1.0, 0.1673], ["Ga", 0.6667, 0.1667, 0.1673], ["Ga", 0.8333, 0.5, 0.1673], ["Ga", 0.0, 0.8333, 0.1673], ["Ga", 1.0, 0.3333, 0.1673], ["N", 0.0, 0.5, 0.181], ["N", 0.1667, 0.8333, 0.181], ["N", 0.0, 0.0, 0.181], ["N", 0.1667, 0.3333, 0.181], ["N", 0.3333, 0.6667, 0.181], ["N", 0.3333, 0.1667, 0.181], ["N", 0.5, 0.5, 0.181], ["N", 0.6667, 0.8333, 0.181], ["N", 0.5, 0.0, 0.181], ["N", 0.6667, 0.3333, 0.181], ["N", 0.8333, 0.6667, 0.181], ["N", 0.8333, 0.1667, 0.181], ["Ga", 0.0, 0.5, 0.223], ["Ga", 0.1667, 0.8333, 0.223], ["Ga", 0.0, 0.0, 0.223], ["Ga", 0.1667, 0.3333, 0.223], ["Ga", 0.3333, 0.6667, 0.223], ["Ga", 0.3333, 0.1667, 0.223], ["Ga", 0.5, 0.5, 0.223], ["Ga", 0.6667, 0.8333, 0.223], ["Ga", 0.5, 0.0, 0.223], ["Ga", 0.6667, 0.3333, 0.223], ["Ga", 0.8333, 0.6667, 0.223], ["Ga", 0.8333, 0.1667, 0.223], ["N", 0.1667, 0.6667, 0.2368], ["N", 0.3333, 1.0, 0.2368], ["N", 0.1667, 0.1667, 0.2368], ["N", 0.3333, 0.5, 0.2368], ["N", 0.5, 0.8333, 0.2368], ["N", 0.5, 0.3333, 0.2368], ["N", 0.6667, 0.6667, 0.2368], ["N", 0.8333, 1.0, 0.2368], ["N", 0.6667, 0.1667, 0.2368], ["N", 0.8333, 0.5, 0.2368], ["N", 0.0, 0.8333, 0.2368], ["N", 1.0, 0.3333, 0.2368], ["H", 0.3333, 1.0, 0.2587], ["H", 0.1667, 0.1667, 0.2587], ["H", 0.3333, 0.5, 0.2587], ["H", 0.5, 0.8333, 0.2587], ["H", 0.6667, 0.6667, 0.2587], ["H", 0.6667, 0.1667, 0.2587], ["H", 0.8333, 0.5, 0.2587], ["H", 0.0, 0.8333, 0.2587], ["H", 1.0, 0.3333, 0.2587], ["O", 0.4937, 0.4807, 0.9623], ["O", 0.2298, 0.3532, 0.8624], ["O", 0.341, 0.4632, 0.8034], ["Sm", 0.2035, 0.0061, 0.7943], ["Ta", 0.5399, 0.5712, 0.7249], ["Ta", 0.0014, 0.8505, 0.6634], ["O", 0.3849, 0.8922, 0.6958], ["O", 0.1862, 0.9783, 0.9046], ["Ta", 0.7492, 0.5888, 0.8797], ["Ta", 0.0738, 0.66, 0.77], ["Ta", 0.3291, 0.9034, 0.7385], ["O", 0.7227, 0.6312, 0.7213], ["O", 0.1491, 0.8672, 0.9651], ["O", 0.2502, 0.8322, 0.7794], ["O", 0.8641, 0.7114, 0.6403], ["O", 0.8723, 0.7391, 0.8471], ["O", 0.1731, 0.5069, 0.9165], ["O", 0.365, 0.6625, 0.6444], ["O", 0.1291, 0.1599, 0.7766], ["Ta", 0.847, 0.0099, 0.7109], ["Ta", 0.8516, 0.7813, 0.8092], ["O", 0.6502, 0.4719, 0.9114], ["O", 0.4812, 0.6711, 0.6909], ["Ta", 0.3264, 0.3354, 0.7775], ["Ta", 0.0279, 0.2066, 0.8607], ["Ta", 0.0846, 0.3859, 0.7314], ["O", 0.9011, 0.9007, 0.6923], ["O", 0.8273, 0.6928, 0.9601], ["O", 0.5429, 0.7123, 0.7477], ["O", 0.8629, 0.1912, 0.9613], ["O", 0.951, 0.2592, 0.7602], ["O", 0.493, 0.4369, 0.7538], ["Ta", 0.6598, 0.9633, 0.8872], ["Ta", 0.8309, 0.8446, 0.9402], ["Ta", 0.2862, 0.9637, 0.94], ["O", 0.005, 0.5193, 0.6403], ["O", 0.4658, 0.1667, 0.6886], ["O", 0.6505, 0.3437, 0.6393], ["Ta", 0.8519, 0.5404, 0.7124], ["O", 0.157, 0.3362, 0.9591], ["Sm", 0.4507, 0.6307, 0.8385], ["O", 0.3565, 0.6688, 0.9618], ["O", 0.6188, 0.1268, 0.8859], ["O", 0.3743, 0.2233, 0.7983], ["O", 0.1706, 0.9272, 0.8425], ["O", 0.4658, 0.9543, 0.6436], ["O", 0.0383, 0.6906, 0.876], ["O", 0.5111, 0.8532, 0.9116], ["O", 0.3653, 0.1643, 0.6422], ["O", 0.6843, 0.4169, 0.6929], ["O", 0.8606, 0.345, 0.9135], ["Ta", 0.5284, 0.3335, 0.6669], ["O", 0.9807, 0.7697, 0.7851], ["O", 0.8661, 0.7625, 0.9019], ["O", 0.668, 0.9587, 0.6962], ["O", 0.9619, 0.6892, 0.6904], ["O", 0.1474, 0.7454, 0.7325], ["O", 0.6028, 0.5717, 0.8604], ["O", 0.442, 0.9787, 0.9597], ["Ta", 0.515, 0.3581, 0.9404], ["O", 0.8449, 0.9762, 0.7499], ["O", 0.3535, 0.1645, 0.9571], ["O", 0.673, 0.7337, 0.7983], ["O", 0.9442, 0.4305, 0.7093], ["O", 0.4099, 0.5831, 0.8994], ["Ta", 0.9377, 0.1227, 0.7853], ["O", 0.7791, 0.4456, 0.8621], ["O", 0.4723, 0.4604, 0.642], ["O", 0.6443, 0.8428, 0.6422], ["Ta", 0.5246, 0.8429, 0.6689], ["O", 0.8269, 0.1618, 0.6418], ["O", 0.9522, 0.9691, 0.8088], ["O", 0.1763, 0.9657, 0.6892], ["O", 0.9739, 0.1985, 0.7063], ["O", 0.0049, 0.2231, 0.8209], ["Ta", 0.2618, 0.3939, 0.9017], ["O", 0.5051, 0.9341, 0.754], ["O", 0.8302, 0.1397, 0.8675], ["O", 0.1957, 0.4626, 0.6941], ["O", 0.9781, 0.9866, 0.9596], ["O", 0.7915, 0.9501, 0.9096], ["O", 0.0511, 0.5965, 0.8118], ["O", 0.1736, 0.8635, 0.6416], ["O", 0.4562, 0.7786, 0.804], ["Ta", 0.7894, 0.2913, 0.8783], ["O", 0.2543, 0.7965, 0.9196], ["O", 0.2621, 0.6439, 0.8556], ["O", 0.7408, 0.0215, 0.7947], ["O", 0.0197, 0.9993, 0.6409], ["Ta", 0.338, 0.498, 0.6666], ["O", 0.0562, 0.255, 0.9041], ["O", 0.6376, 0.3224, 0.961], ["Ta", 0.0022, 0.3416, 0.9414], ["Ta", 0.3425, 0.6912, 0.9237], ["O", 0.9891, 0.3904, 0.8605], ["O", 0.3614, 0.3068, 0.9121], ["Ta", 0.5886, 0.8537, 0.7775], ["O", 0.0093, 0.4871, 0.9622], ["O", 0.3087, 0.0495, 0.7469], ["O", 0.4349, 0.4247, 0.6933], ["O", 0.6157, 0.8481, 0.8571], ["O", 0.8902, 0.557, 0.7527], ["O", 0.1281, 0.5281, 0.7587], ["O", 0.0215, 0.0377, 0.8658], ["Sm", 0.9762, 0.3451, 0.6642], ["Ta", 0.3317, 0.0011, 0.6686], ["O", 0.1885, 0.369, 0.6421], ["Ta", 0.0638, 0.8846, 0.8742], ["Ta", 0.0803, 0.5838, 0.8506], ["O", 0.6794, 0.8285, 0.9607], ["O", 0.234, 0.3667, 0.7423]]}, "definitions": "The barrier for holes is the channel's valence edge less the insulator's, and that for electrons is the insulator's conduction edge less the channel's. By our own rule, the glass's valence edge passes over one filled level for every 20 anions, which in oxides usually puts it 0.2 to 0.7 eV under the highest, and with nitrogen can put it further. Its conduction edge passes over up to as many empty levels that are spread over fewer than ten atoms.", "run_times": ["r²SCAN and HSE06 on the channel's crystal in our DFT code (4 atoms): 11 s on 16 vCPUs (Intel Xeon).", "melt, quench and vibrations of the glass with PET-MAD, 6 runs (102 atoms): 1,715 to 2,418 s each on 4 vCPUs (AMD EPYC).", "r²SCAN relaxation of the glass in our DFT code, 6 runs (102 atoms): 250 to 516 s each on 16 vCPUs (AMD EPYC, Intel Xeon).", "levels of the glass in our DFT code, once with HSE06 and twice with dielectric-dependent PBE0, 6 runs (102 atoms): 305 to 469 s each on 16 vCPUs (AMD EPYC, Intel Xeon).", "melt and quench of the insulator on the channel with PET-MAD, 10 runs (279 atoms): 1,454 to 2,737 s each on 16 vCPUs (AMD EPYC).", "r²SCAN relaxation of the stack in our DFT code, 10 runs (369 atoms): 457 to 1,137 s each on 16 vCPUs (Intel Xeon)."]}